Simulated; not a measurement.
{"formula": "LiBaGdS3", "space_group": "C2/m", "property": "relaxed structure and formation energy", "method": {"name": "r²SCAN", "program": "dft", "known_error": "On compounds other than oxides and halides in our tests, it missed measured formation enthalpies by 0.06 eV per atom and volumes by 1.6% on average. Its competing phases and elements may have used any of our builds. Put on one zero, their energies agreed within 0.13 meV per atom in nine of ten, but about one magnetic run in fifty ended in another state."}, "notes": ["A learned potential took the relaxation's first steps, and DFT finished it. No distortion of lower symmetry was looked for, except any that an order of spins or orbitals brings, so the crystal may be unstable against one.", "The hull is built from a list of measured and predicted phases of these elements, in the same method. Most of those were relaxed by a learned potential and then loosely by DFT, which in a few left the potential's cell as it was.", "A label such as S1 counts that element's sites, in the structure's order.", "Its gap is called direct or indirect in the zone of the magnetic cell, which is twice as large as the crystal's primitive cell and folds its bands.", "The gap in r²SCAN is typically 20 to 30% too narrow, by our tests.", "r²SCAN can choose the wrong magnetic order, or give one to a crystal that really has none."], "values": {"formation_energy_eV_per_atom": -2.212, "energy_above_hull_meV_per_atom": 16, "cohesive_energy_eV_per_atom": 4.96, "band_gap_eV": 2.07, "gap_is_direct": false, "least_direct_gap_eV": 2.25, "density_g_per_cm3": 4.46, "volume_Å3_per_atom": 24.67, "magnetic_order": "antiferromagnetic", "kind_of_order_is_decided_in_this_method": true, "net_moment_μB_per_formula_unit": 0.0, "dimensions_of_bonding": 3, "is_polar": false, "nearest_neighbours_Å": {"Li–S": 2.6, "Gd–S": 2.76, "Ba–S": 3.07}, "neighbours": {"Li": "5 S at 2.60 to 2.95 Å [distorted LiS₅ trigonal bipyramid]", "Ba": "7 S at 3.07 to 3.28 Å", "Gd": "6 S (3 at 2.76, 2 at 2.79 and 1 at 2.81 Å) [GdS₆ octahedron, angles 85 to 96°]", "S1": "2 Li at 2.60 Å (180° apart) and 4 Ba at 3.07 Å", "S2": "4 Li at 2.67 Å and 2 Gd at 2.76 Å", "S3": "3 Gd (2 at 2.79 and 1 at 2.81 Å), 1 Li at 2.95 Å and 2 Ba at 3.23 Å", "S4": "2 Gd at 2.76 Å, 1 Li at 2.76 Å and 3 Ba (2 at 3.24 and 1 at 3.28 Å)"}, "shortest_distances_of_other_pairs_Å": {"Li–Li": 3.41, "Li–Gd": 3.75, "Li–Ba": 3.96}, "lowest_mixture_of_other_formulas": [{"formula": "BaGd2S4", "space_group": "Pnma", "share_of_atoms": 0.583, "formation_energy_eV_per_atom": -2.441, "structure_is_from": "the Materials Project"}, {"formula": "Li2S", "space_group": "Fm-3m", "share_of_atoms": 0.25, "formation_energy_eV_per_atom": -1.511, "structure_is_from": "the Materials Project"}, {"formula": "BaS", "space_group": "Fm-3m", "share_of_atoms": 0.167, "formation_energy_eV_per_atom": -2.428, "structure_is_from": "the Materials Project"}], "energy_above_that_mixture_meV_per_atom": -5}, "structure": {"cell": {"a": 17.313, "b": 4.094, "c": 8.61, "beta": 103.98}, "sites": [["Li", "4i", 0.006, 0, 0.7008], ["Ba", "4i", 0.3641, 0, 0.9341], ["Gd", "4i", 0.3358, 0, 0.4182], ["S", "2a", 0, 0, 0], ["S", "2d", 0, 0.5, 0.5], ["S", "4i", 0.1693, 0, 0.3647], ["S", "4i", 0.1702, 0, 0.7992]], "relaxed_in": "r²SCAN", "before_relaxation": {"source": "a calculated one from the Open Quantum Materials Database", "space_group": "C2/m", "cell": {"a": 17.272, "b": 4.101, "c": 8.599, "beta": 104.09}, "sites": [["Li", "4i", 0.0035, 0, 0.6985], ["Ba", "4i", 0.3642, 0, 0.9345], ["Gd", "4i", 0.3356, 0, 0.417], ["S", "2a", 0, 0, 0], ["S", "2d", 0, 0.5, 0.5], ["S", "4i", 0.1683, 0, 0.3647], ["S", "4i", 0.1701, 0, 0.7994]]}}, "notes_on_the_results": {"notes": ["Through its 5 S, Li shares edges with 1 Li, 4 Ba and 4 Gd, and corners with 5 Li (Li–S–Li 100 to 180°), 1 Ba and 1 Gd. Through its 7 S, Ba shares faces with 2 Ba, edges with 4 Li, 3 Ba and 4 Gd, and corners with 1 Li, 2 Ba and 4 Gd. Through its 6 S, Gd shares edges with 4 Li, 4 Ba and 4 Gd, and corners with 1 Li, 4 Ba and 1 Gd (Gd–S–Gd 180°).", "The formation energy is relative to bcc Li, bcc Ba, ferromagnetic hcp Gd and orthorhombic S₈.", "The crystal lies 16 meV per atom above another structure of this formula, one from OQMD in space group Cmcm. That structure has a formation energy of −2.228 eV per atom and 24.2 Å³ per atom, and is listed with 12 atoms in its primitive cell. On its own mesh of k-points, that structure's gap is 2.2 eV in r²SCAN (a full calculation may find another magnetic order, and a gap that differs by about 1 eV)."]}, "run_times": {"relaxation_and_ground_state": ["The learned potential PET-OMat, first guess at the structure, which DFT may not use (12 atoms): 14 s on 4 vCPUs (AMD EPYC).", "r²SCAN single point, 12 runs (spin-polarised): from 14 s (12 atoms, 36 k-points) to 39 s (24 atoms, 12 k-points, light settings) on 4 vCPUs (Intel Xeon), summing to 4.8 min.", "r²SCAN single point, 5 runs (spin-polarised): from 8 s (24 atoms, 18 k-points, light settings) to 26 s (12 atoms, 192 k-points) on 16 vCPUs, summing to 84 s.", "r²SCAN relaxation (12 atoms, 36 k-points, spin-polarised, 6 steps): 28 s on 16 vCPUs (Intel Xeon).", "r²SCAN single point with band energies, 2 runs (24 atoms, 96 k-points, spin-polarised): 41 s (bands at 14 k-points) and 2.8 min (bands at 76 k-points) on 16 vCPUs.", "Together these used 1.8 vCPU-hours."]}}